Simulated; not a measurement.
{"formula": "CrP4", "space_group": "C2/c", "property": "the elastic constants, and the bulk, shear and Young's moduli, in a hybrid", "method": {"name": "small strains in a hybrid, starting from the crystal as relaxed in r²SCANh", "program": "dft", "run_in": "r²SCANh", "in_general": "The crystal is strained slightly along each independent direction, in the hybrid that relaxed it and its own magnetic order. Each cell's atoms are relaxed on a coarse k-mesh, and r²SCAN's change of stress on a fine one corrects for that, except in a magnetic or correlated insulator, or where a strain nearly closes r²SCAN's gap. The moduli are Hill's means at 0 K. The DFT code relaxes the crystal and each strained cell's atoms, and gives the stresses. Our own scripts combine them and fit the constants.", "caveats": ["Those differ slightly, which adds to the error of any difference between the runs, and can by itself fail a check."]}, "caution": "Some of these results are doubtful; see the notes after them.", "structure": {"cell": {"a": 5.201, "b": 10.87, "c": 6.138, "beta": 112.91}, "sites": [["Cr", "4e", 0, 0.0796, 0.25], ["P", "8f", 0.2266, 0.2645, 0.8144], ["P", "8f", 0.2308, 0.423, 0.3243]], "relaxed_in": "r²SCANh", "starting_structure": "a calculated one from the Materials Project"}, "values": {"bulk_modulus_in_GPa": 117, "shear_modulus_in_GPa": 87, "Young's_modulus_in_GPa": 209}, "notes_on_the_results": {"notes": ["The DFT code strained the relaxed crystal in r²SCANh. Its largest moment is 2.13 μB. Its stresses are corrected for a coarse k-mesh by runs of r²SCAN. r²SCAN has next to no gap there, so a second coarse mesh checks that correction. With unscreened exchange a metal's shear constants may be further off. HSE06 is poor for d metals. In a magnetic alloy or element, r²SCANh has several states of the d orbitals, and one of lower symmetry may lie below this one. In our tests in HSE06 one did in four of eight such metals, by 0.04 to 0.21 eV per atom.", "Elastic constants in GPa (atoms relaxed under strains of about 2%, x along a and y in the plane of a and b): C₁₁ = 270, C₁₂ = 79.6, C₁₃ = 44.4, C₂₂ = 243, C₂₃ = 26.3, C₃₃ = 253, C₄₄ = 49.0, C₅₅ = 72.7, C₆₆ = 141, C₁₅ = 9.4, C₂₅ = −3.4, C₃₅ = 23.3, C₄₆ = −4.8.", "A polycrystal, by Hill's mean: bulk modulus 117 GPa, shear modulus 87.1 GPa, Young's modulus 209 GPa, Poisson's ratio 0.20.", "With 108 k-points on the coarse mesh in place of 80, the bulk and shear moduli are 117 and 86.2 GPa, and single strains' stiffnesses move by up to 3%.", "Held at r²SCANh's lattice and not its own, and with its atoms relaxed, r²SCAN gives a bulk modulus of 117 GPa and a shear modulus of 85.0 GPa."], "on_the_method": {"caveats": ["The DFT code strained the relaxed crystal in r²SCANh. Its largest moment is 2.13 μB. Its stresses are corrected for a coarse k-mesh by runs of r²SCAN.", "With 108 k-points on the coarse mesh in place of 80, the bulk and shear moduli are 117 and 86.2 GPa, and single strains' stiffnesses move by up to 3%.", "r²SCAN has next to no gap there, so a second coarse mesh checks that correction. With unscreened exchange a metal's shear constants may be further off. HSE06 is poor for d metals. In a magnetic alloy or element, r²SCANh has several states of the d orbitals, and one of lower symmetry may lie below this one. In our tests in HSE06 one did in four of eight such metals, by 0.04 to 0.21 eV per atom."]}}, "run_times": {"this_calculation": ["r²SCAN relaxation in a fixed cell for the elastic constants, 9 runs (10 atoms, 1,210 k-points, spin-polarised): from 1.9 min (4 steps) to 6.9 min (6 steps) on 16 vCPUs, summing to 39 min.", "r²SCANh relaxation in a fixed cell for the elastic constants, 9 runs (10 atoms, 80 k-points, spin-polarised): from 6.6 min (4 steps) to 13 min (5 steps) on 16 vCPUs, summing to 94 min.", "r²SCAN single point for the elastic constants, 13 runs (10 atoms, spin-polarised): from 8 s (80 k-points) to 12 s (108 k-points) on 4 vCPUs, summing to 2.2 min.", "r²SCAN single point for the elastic constants, 4 runs (10 atoms, 108 k-points, spin-polarised): 6 to 15 s each on 16 vCPUs, summing to 35 s.", "r²SCAN single point for the elastic constants, 9 runs (10 atoms, 1,210 k-points, spin-polarised): 31 to 99 s each on 16 vCPUs, summing to 8.8 min.", "r²SCANh single point for the elastic constants, 8 runs (10 atoms, 108 k-points, spin-polarised): 1.7 to 6.0 min each on 16 vCPUs, summing to 29 min.", "Together these used 46 vCPU-hours."]}}